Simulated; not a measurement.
{"formula": "HoNi2Ge2", "space_group": "I4/mmm", "property": "optical response and colour of a metal", "method": {"name": "r²SCAN", "program": "our DFT code", "known_error": "In our tests on 21 metals, its reflectance near 633 nm missed the measured one by 4 percentage points in the median, but by 19 to 28 in copper, TiN and AuAl₂, and in an earlier test by 38 in VN."}, "notes": ["The spectrum is that of independent particles, without local fields or spin–orbit coupling. The free electrons' damping isn't calculated, but taken as 0.1 eV. The transitions between bands are smeared by 0.1 eV, and their lifetimes, which would smooth peaks and dips, are left out.", "A reflectance is a flat surface's at normal incidence, and the colour is that of its mirror reflection in daylight. They and ε are means over polarisations. The film is free-standing and has that mean ε, and the sunlight is AM1.5G. The sphere is far smaller than the wavelength, and a value for a range is a mean over photon energy. The dip is the lowest clear local minimum from 390 to 750 nm, and its place is only rough.", "The lowest plasmon is taken as the first energy at which ε₁ rises through zero with an ε₂ under 2, or under 5 if that zero is sharp. The strongest peak of energy loss can lie far higher. Over 8 eV ε₁ often grazes zero, so the plasmon can be many eV wide, and another zero could have counted. Its energy hasn't been tested against measurement."], "structure": {"cell": {"a": 4.025, "c": 9.697}, "sites": [["Ho", "2a", 0, 0, 0], ["Ni", "4d", 0, 0.5, 0.25], ["Ge", "4e", 0, 0, 0.3712]], "relaxed_in": "r²SCAN", "starting_structure": "a calculated one from the Materials Project"}, "values": {"unscreened_plasma_energy_of_free_electrons_eV": 5.0, "least_unscreened_plasma_energy_over_polarisations_eV": 4.5, "polarisation_of_plasmon_and_onset": "along c", "lowest_plasmon_eV": 16.32, "interband_onset_eV": null, "reflectance_percent": {"450 nm": 40, "550 nm": 38, "633 nm": 42, "650 nm": 45}, "permittivity_at_633_nm": {"ε1": -0.51, "ε2": 9.7}, "dip_in_reflectance": {"wavelength_nm": 570, "reflectance_percent": 36}, "interband_ε2": {"0.5 eV": 54, "0.75 eV": 32, "1 eV": 21, "1.25 eV": 13, "1.5 eV": 11, "2 eV": 9.0, "3 eV": 9.7, "5 eV": 9.1}, "plasmonic_quality_−ε1/ε2_at_633_nm": 0.05, "colour_CIELAB": {"L*": 68, "a*": 2, "b*": -2, "C*": 2}, "sunlight_absorbed_by_an_opaque_piece_percent": 44, "daylight_through_a_10_nm_film_percent": 41, "width_of_hyperbolic_range_eV": 0.0, "absorption_of_a_small_sphere_in_water_um2_per_um3": {"400 to 700 nm": 20, "700 to 1350 nm": 8.3}, "mean_interband_ε2_from_800_to_2500_nm": 24}, "ground_state": {"method": "r²SCAN", "program": "our DFT code", "energy_above_hull_meV_per_atom": 0, "magnetic_order_without_4f_moments": "none"}, "notes_on_the_results": {"notes": ["Our DFT code found the electrons' ground state again for the spectrum, with its own PAW datasets, at the structure that an earlier build had relaxed. The spectrum's ε₁ includes, at each photon energy, the part from the empty bands above those that are summed, and from the atoms' cores where their datasets allow that.", "The free electrons' plasma energy is 5.00 eV (4.5 across c and 5.9 along c). The plasmon is given for light polarised along c, where the crystal conducts best. That polarisation's ε₁ first rises through zero at 1.99 eV, but with an ε₂ of 5.7 that is too damped to count as a plasmon. The lowest zero that is sharp, or has little loss, is the plasmon at 16.32 eV.", "Up to 8 eV, the mean ε₂ of the transitions between bands has local peaks of 11 at 2.5 eV and 11 at 5.8 eV. For light polarised along c, the ε₂ of the transitions between bands is already over 1 at 0.3 eV, the lowest energy that is looked at, so no onset is given. A clear window, in which it stays under 1 just above the plasmon, is looked for only where the plasmon lies under 5 eV.", "At 633 nm, by axis, ε is −0.43 + 12i across c and −0.66 + 5.6i along c. Depending on the polarisation, it reflects 46% across c and 35% along c, a contrast of 10 points by the unrounded values.", "Between 0.5 and 5 eV, a small sphere of it in water absorbs with its most prominent peak at 1.86 eV, where its cross-section for each volume is 22 μm² per μm³ and ε is −2.8 + 5.3i for the polarisation that absorbs most. By 5 eV that cross-section has risen further, to 39. The sphere's plasmon needs ε₁ near −3.5 and a small ε₂.", "From 7.09 eV to 7.28 eV, ε₁ is negative for one polarisation and positive for another, and that is the widest of several such stretches. But to count as hyperbolic it has to be larger in size than ε₂ in both, and no such range is 0.05 eV wide. Within that stretch it comes nearest at 7.20 eV, where ε is 0.18 + 7.6i across c and −3.3 + 6.9i along c.", "The 4f electrons of Ho are held in the core, so their absorption is missing.", "The remaining notes are on the crystal's structure and ground state.", "Ho is calculated as trivalent, with its 4f electrons held in the core, so their moment and levels are left out. For the structure and ground state, its PAW file is pslibrary's, regenerated with an added f projector that was set by agreement with VASP."]}, "run_times": {"this_property": ["Our DFT code, r²SCAN single point with independent-particle optics (5 atoms, 864 k-points, 41 empty bands, k·p interpolation between the k-points): 14 s on 16 vCPUs (Intel Xeon)."]}}